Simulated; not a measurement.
{"formula": "ZnCo2Cl6", "space_group": "C2/c", "property": "altermagnetism and spin splitting", "method": {"name": "r²SCAN+U+rVV10 (U = 2.3 eV on Co)", "program": "dft", "known_error": "Its classing of a given order agreed with a second analysis for all 137 antiferromagnets in our tests, so it is as sure as the calculated order and structure."}, "notes": ["The remaining notes are on the crystal's structure and ground state.", "In our tests on five chlorides and bromides, the gap in r²SCAN with a U was up to 1.5 eV too narrow.", "r²SCAN+U+rVV10 can choose the wrong magnetic order, or give one to a crystal that really has none."], "caution": "Some of these results are doubtful; see the notes after them.", "structure": {"cell": {"a": 12.886, "b": 13.092, "c": 5.854, "beta": 116.8}, "sites": [["Zn", "4e", 0, 0.1855, 0.25], ["Co", "8f", 0.1972, 0.4157, 0.3276], ["Cl", "8f", 0.1135, 0.0886, 0.5976], ["Cl", "8f", 0.1191, 0.2666, 0.1192], ["Cl", "8f", 0.1398, 0.4262, 0.6436]], "relaxed_in": "r²SCAN+U+rVV10 (U = 2.3 eV on Co)", "starting_structure": "a calculated one from the Alexandria database"}, "values": {"is_altermagnet": false, "largest_spin_moment_within_a_sphere_μB": 2.59, "best_other_order_less_best_altermagnet_meV_per_magnetic_atom": -0.2}, "ground_state": {"method": "r²SCAN+U+rVV10", "program": "dft", "energy_above_hull_meV_per_atom": 62, "magnetic_order": "antiferromagnetic"}, "notes_on_the_results": {"notes": ["In the calculated order, spins are opposed in all of the Co–Co pairs at 3.67 Å and in all at 4.72 Å. The real crystal's pattern can be another.", "It isn't an altermagnet, since an inversion takes one spin's atoms to the other's, which makes the two spins' bands the same at every k-point. Of the orders that were searched, the best altermagnet lies within 0.5 meV per Co of it, which is too close to rank. That compares the best order of each sort on the structure and k-points of the search's rougher runs, and so leaves out what each gains by relaxing.", "The remaining notes are on the crystal's structure and ground state.", "The crystal's relaxation moved far from the starting structure."]}}